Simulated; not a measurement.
{"material": "amorphous SiO₂/largely crystalline HfO₂ with an oxide layer of 50% Al and 50% Po", "family": "dipole layers between amorphous silica and largely crystalline hafnia", "design": {"dopant": "Al", "codopant": "Po", "share": 50}, "added_cations_1e14_per_cm2": {"Al": 3.63, "Po": 3.63}, "method": "Learned potentials made this structure. NEP89 quenched the two films, and PET-MAD relaxed them, and then, with every mass set to 25 u, melted the middle of the stack at 5000 K, held it at 3200 K for 4.5 ps, cooled it to 1400 K in 9 ps and then to 100 K, and relaxed it. r²SCAN at 500 eV (PAW, Γ point, dipole correction) then relaxed it for up to 12 steps, towards 0.12 eV/Å. Atoms tagged 0 stayed where the potentials put them, and those tagged 2 moved as one body. The undoped stacks' and crystalline oxides' values were calculated beforehand in the DFT code, with the same PAW files. A threshold shift is the vacuum step of a blank, which is the same stack with a layer of HfO₂, less this stack's.", "check_against_measurements": "This method missed its check: for six elements, differences between mean shifts were 0.32 V off, where 0.25 was allowed and predicting no change gives 0.44. That supports a large change's direction, and not its size. The other quantities are unchecked. Measured with Al alone, in other stacks: +40 mV for each 10¹⁴/cm² (Suarez-Segovia et al., IEEE Electron Device Letters), and +0.12 V for 0.56 nm of its oxide (Zheng et al., IEEE Transactions on Electron Devices, 2022). No measured shift was compared for Po.", "limits": "There is no silicon channel, gate metal or fixed charge, and the layer was put at the interface by hand. The potentials have no explicit long-range electrostatics. PET-MAD's energies favour large dipoles more than r²SCAN's do, so it probably exaggerates differences between layers. The slab's free faces can set its gap. The melt's height is fixed by an assumed volume for each oxide, which the added thickness mostly repeats.", "note": "This is one small glass. Its step scatters from glass to glass by 0.6 to 1.2 V, depending on the layer, so only the mean of many is a prediction. A state's shares are as the DFT code divides it among the atoms, and another division would give other shares.", "zero_of_the_shifts": "The blank only adds HfO₂ to HfO₂, which should shift nothing, yet its vacuum step lies 0.26 ± 0.05 V from that of the stack with no layer, for an unknown cause. So the zero of these shifts is unsure by about that much, and those from the blank were mostly more negative than the measured ones.", "threshold_shift_of_all_cells_V": {"mean": -0.625, "standard_error": 0.078, "cells": 123, "mean_from_the_stack_with_no_layer": -0.358}, "r2SCAN": {"vacuum_step_hafnia_less_silica_eV": -1.272, "slab_gap_eV": 3.654, "highest_filled_state_shares": {"O": 0.94, "Si": 0.0, "Hf": 0.01, "Al": 0.05, "Po": 0.0}, "lowest_empty_state_shares": {"O": 0.5, "Si": 0.01, "Hf": 0.04, "Al": 0.0, "Po": 0.44}, "threshold_shift_V": -0.368, "largest_force_left_eV_per_angstrom": 0.065, "dopants": {"Al": {"effective_coordination_number": 4.38, "oxygen_bond_angstrom": 1.81, "share_of_its_oxygens_on_Si": 0.06, "share_of_its_oxygens_on_Hf": 0.69}, "Po": {"effective_coordination_number": 3.45, "oxygen_bond_angstrom": 2.056, "share_of_its_oxygens_on_Si": 0.36, "share_of_its_oxygens_on_Hf": 0.36}}, "Si_O_Si_bridges": 44, "oxygens_on_one_Si": 8, "O_O_bonds": 0}, "HSE06_on_that_structure": {"vacuum_step_hafnia_less_silica_eV": -1.373, "slab_gap_eV": 4.677}, "structure_from_the_learned_potentials": {"cell_angstrom": [10.5, 10.5, 29.0], "elements": "O O Si O Si O Si O O O O Si O Si O O Si O O O O O O Si O O O O Si O O O Si Si Si O O Si O O Si O Si O O Si Si O O Si O Si Si O Si Si O O O O O O O O O O O Si O O Si Si O O Hf Hf O O O Hf Hf O O O O Hf Hf O Hf O Hf Hf O O O O O O O Hf Hf O O O O O O O O O Hf Hf O O O Hf Hf O O Hf O Hf O O O O Hf O Hf Hf O Hf Hf O O O O O Hf O Hf O O O O O Al Po O O O O O Al O O O Po O O O Po Al Po Al O", "tags": "0000110011101101010100000011000010000101101100111010111101000110010010101112212211121221222121112122111121111221121212222122211122211222121212211111111111111111111111", "positions_angstrom": [[2.664, 7.051, 7.468], [5.564, 3.476, 7.939], [6.219, 0.589, 6.969], [2.446, 10.055, 8.879], [8.239, 1.288, 14.691], [6.0, 0.983, 10.377], [6.163, 3.412, 6.438], [1.375, 8.033, 5.435], [8.977, 8.911, 12.251], [6.778, 6.952, 10.068], [0.245, 6.99, 12.294], [8.824, 4.387, 7.257], [6.38, 4.9, 15.535], [3.909, 2.781, 11.777], [7.292, 1.156, 8.081], [0.996, 5.197, 10.671], [5.41, 6.345, 5.945], [4.146, 7.025, 9.84], [6.736, 7.254, 5.636], [0.266, 9.74, 10.276], [0.376, 8.959, 7.686], [8.032, 5.595, 7.936], [9.531, 3.603, 8.497], [0.558, 3.048, 8.519], [3.46, 4.846, 8.517], [6.916, 9.828, 6.234], [8.065, 2.149, 13.276], [4.467, 3.447, 10.404], [0.179, 8.973, 6.088], [4.008, 6.889, 5.251], [3.392, 2.081, 8.539], [5.607, 4.732, 5.621], [1.032, 3.712, 11.297], [7.649, 8.38, 6.427], [3.836, 6.4, 8.395], [9.908, 4.815, 6.116], [5.872, 1.86, 5.972], [9.458, 9.989, 11.174], [5.21, 6.528, 7.544], [1.37, 7.603, 9.807], [9.046, 2.227, 11.977], [7.77, 8.082, 8.037], [5.4, 7.487, 10.775], [9.393, 6.764, 9.906], [9.162, 8.438, 5.789], [3.307, 0.58, 7.917], [8.016, 6.829, 9.025], [2.388, 3.316, 12.102], [10.136, 3.434, 12.098], [0.934, 4.253, 6.01], [9.094, 3.966, 16.119], [4.21, 3.451, 8.803], [7.468, 1.091, 9.714], [5.114, 9.108, 10.93], [1.15, 9.074, 9.112], [5.191, 0.137, 11.474], [0.987, 2.714, 5.389], [4.989, 7.257, 16.466], [1.383, 4.032, 7.54], [1.86, 5.415, 5.377], [4.829, 0.07, 7.665], [1.074, 2.752, 9.991], [8.264, 10.244, 10.104], [2.594, 0.757, 6.462], [7.766, 3.491, 6.457], [8.2, 2.302, 10.565], [0.278, 0.039, 5.582], [2.464, 6.873, 5.848], [7.797, 0.396, 19.283], [0.528, 1.597, 7.77], [0.343, 6.682, 10.699], [1.073, 1.298, 6.241], [0.659, 9.296, 14.364], [4.276, 3.251, 16.306], [9.101, 5.168, 19.482], [2.476, 8.789, 23.328], [1.006, 8.792, 21.935], [8.041, 10.137, 14.546], [8.977, 8.8, 21.728], [2.478, 1.787, 23.328], [9.008, 8.959, 19.578], [10.269, 0.091, 20.052], [4.821, 5.268, 18.1], [1.331, 0.04, 23.749], [10.309, 1.682, 17.914], [2.477, 5.285, 23.326], [10.394, 3.538, 22.212], [4.897, 3.49, 20.155], [7.731, 5.29, 23.312], [3.775, 7.038, 23.698], [5.14, 7.039, 22.222], [1.131, 0.081, 18.312], [3.774, 0.038, 23.703], [2.708, 1.29, 17.763], [4.925, 7.078, 20.064], [10.237, 5.668, 17.928], [8.977, 1.789, 21.73], [2.37, 6.92, 19.295], [1.009, 5.288, 21.929], [5.138, 0.039, 22.225], [3.531, 5.049, 19.652], [7.173, 8.615, 18.83], [4.98, 0.003, 20.176], [2.798, 0.922, 15.068], [3.723, 8.793, 21.742], [10.381, 8.901, 18.083], [9.696, 7.092, 20.103], [7.673, 6.08, 17.979], [2.4, 10.428, 19.839], [6.252, 8.79, 21.929], [5.141, 3.538, 22.222], [8.744, 5.841, 16.217], [4.825, 9.022, 18.211], [6.255, 1.787, 21.936], [9.879, 0.845, 11.969], [10.396, 7.04, 22.211], [1.05, 7.154, 17.448], [9.028, 7.042, 23.68], [6.584, 0.037, 23.747], [7.73, 8.791, 23.314], [8.98, 5.291, 21.727], [5.926, 7.076, 18.27], [1.33, 3.539, 23.749], [9.026, 0.042, 23.691], [3.727, 1.786, 21.742], [9.702, 1.463, 15.264], [4.118, 5.394, 16.082], [4.187, 5.512, 14.113], [7.732, 1.788, 23.318], [10.392, 0.042, 22.215], [3.775, 3.535, 23.698], [3.413, 8.67, 19.643], [9.086, 1.929, 19.552], [6.255, 5.29, 21.928], [6.585, 3.543, 23.743], [1.333, 7.037, 23.744], [7.001, 1.77, 15.655], [9.025, 3.541, 23.683], [9.824, 7.904, 13.786], [3.726, 5.285, 21.742], [3.771, 1.81, 19.542], [1.008, 1.79, 21.933], [6.586, 7.041, 23.742], [1.434, 3.2, 16.066], [5.45, 1.406, 18.173], [2.53, 3.441, 19.357], [2.8, 2.214, 16.254], [6.296, 3.032, 17.067], [8.144, 6.94, 14.509], [5.421, 6.885, 12.266], [2.415, 8.948, 17.468], [5.725, 0.062, 13.007], [7.947, 3.468, 18.991], [6.161, 10.285, 18.839], [3.853, 1.113, 11.659], [2.406, 6.101, 16.554], [3.501, 8.7, 14.78], [6.307, 9.049, 14.293], [4.965, 3.208, 12.92], [10.212, 3.612, 20.143], [5.539, 9.844, 15.943], [2.414, 10.024, 13.745], [4.075, 8.881, 16.508], [5.956, 5.031, 13.39], [10.324, 2.706, 16.328], [10.348, 7.056, 15.751]]}, "structure_after_r2SCAN": {"cell_angstrom": [10.5, 10.5, 29.0], "elements": "O O Si O Si O Si O O O O Si O Si O O Si O O O O O O Si O O O O Si O O O Si Si Si O O Si O O Si O Si O O Si Si O O Si O Si Si O Si Si O O O O O O O O O O O Si O O Si Si O O Hf Hf O O O Hf Hf O O O O Hf Hf O Hf O Hf Hf O O O O O O O Hf Hf O O O O O O O O O Hf Hf O O O Hf Hf O O Hf O Hf O O O O Hf O Hf Hf O Hf Hf O O O O O Hf O Hf O O O O O Al Po O O O O O Al O O O Po O O O Po Al Po Al O", "tags": "0000110011101101010100000011000010000101101100111010111101000110010010101112212211121221222121112122111121111221121212222122211122211222121212211111111111111111111111", "positions_angstrom": [[2.664, 7.051, 7.468], [5.564, 3.476, 7.939], [6.219, 0.589, 6.969], [2.446, 10.055, 8.879], [8.174, 1.326, 14.567], [5.944, 1.143, 10.28], [6.163, 3.412, 6.438], [1.375, 8.033, 5.435], [8.833, 8.973, 12.103], [6.754, 6.95, 10.04], [0.213, 7.129, 12.25], [8.824, 4.387, 7.257], [6.228, 5.085, 15.165], [3.852, 2.775, 11.762], [7.292, 1.156, 8.081], [0.981, 5.24, 10.709], [5.41, 6.345, 5.945], [4.133, 7.018, 9.846], [6.736, 7.254, 5.636], [0.234, 9.795, 10.242], [0.376, 8.959, 7.686], [8.032, 5.595, 7.936], [9.531, 3.603, 8.497], [0.558, 3.048, 8.519], [3.46, 4.846, 8.517], [6.916, 9.828, 6.234], [7.943, 2.197, 13.168], [4.425, 3.489, 10.413], [0.179, 8.973, 6.088], [4.008, 6.889, 5.251], [3.392, 2.081, 8.539], [5.607, 4.732, 5.621], [1.0, 3.747, 11.308], [7.649, 8.38, 6.427], [3.836, 6.4, 8.395], [9.908, 4.815, 6.116], [5.872, 1.86, 5.972], [9.396, 10.06, 11.092], [5.21, 6.528, 7.544], [1.362, 7.643, 9.806], [8.998, 2.286, 11.938], [7.77, 8.082, 8.037], [5.395, 7.594, 10.704], [9.386, 6.77, 9.888], [9.162, 8.438, 5.789], [3.307, 0.58, 7.917], [8.006, 6.828, 9.017], [2.339, 3.309, 12.11], [10.093, 3.481, 12.095], [0.934, 4.253, 6.01], [8.939, 4.112, 15.709], [4.21, 3.451, 8.803], [7.436, 1.192, 9.686], [5.086, 9.215, 10.683], [1.137, 9.102, 9.104], [5.156, 0.208, 11.312], [0.987, 2.714, 5.389], [4.783, 7.423, 16.043], [1.383, 4.032, 7.54], [1.86, 5.415, 5.377], [4.829, 0.07, 7.665], [1.053, 2.787, 10.001], [8.21, 10.336, 10.043], [2.594, 0.757, 6.462], [7.766, 3.491, 6.457], [8.182, 2.395, 10.514], [0.278, 0.039, 5.582], [2.464, 6.873, 5.848], [7.574, 0.583, 18.89], [0.528, 1.597, 7.77], [0.328, 6.725, 10.688], [1.073, 1.298, 6.241], [0.465, 9.526, 14.241], [4.083, 3.452, 15.96], [8.83, 5.381, 19.116], [2.244, 9.004, 22.917], [0.774, 9.008, 21.524], [7.973, 10.176, 14.447], [8.745, 9.016, 21.316], [2.246, 2.003, 22.916], [8.78, 9.175, 19.168], [10.045, 0.3, 19.639], [4.639, 5.46, 17.705], [1.099, 0.256, 23.338], [10.156, 1.916, 17.553], [2.246, 5.501, 22.914], [10.162, 3.754, 21.801], [4.683, 3.702, 19.729], [7.499, 5.506, 22.901], [3.544, 7.253, 23.287], [4.908, 7.255, 21.811], [0.928, 0.278, 17.889], [3.542, 0.254, 23.292], [2.512, 1.483, 17.336], [4.722, 7.29, 19.654], [10.028, 5.797, 17.613], [8.745, 2.005, 21.319], [2.145, 7.141, 18.99], [0.777, 5.503, 21.518], [4.906, 0.255, 21.814], [3.319, 5.262, 19.244], [6.974, 8.812, 18.366], [4.752, 0.17, 19.756], [2.659, 1.127, 14.618], [3.491, 9.009, 21.331], [10.164, 9.099, 17.692], [9.483, 7.301, 19.685], [7.44, 6.223, 17.639], [2.17, 10.659, 19.435], [6.021, 9.006, 21.518], [4.91, 3.754, 21.811], [8.576, 5.97, 15.909], [4.611, 9.195, 17.808], [6.023, 2.003, 21.524], [9.83, 0.9, 11.913], [10.164, 7.255, 21.8], [0.853, 7.324, 17.213], [8.796, 7.258, 23.269], [6.353, 0.253, 23.336], [7.498, 9.006, 22.903], [8.749, 5.507, 21.316], [5.698, 7.27, 17.859], [1.098, 3.755, 23.338], [8.794, 0.258, 23.279], [3.495, 2.002, 21.33], [9.684, 1.547, 14.995], [3.872, 5.539, 15.709], [3.954, 5.577, 13.727], [7.5, 2.004, 22.907], [10.16, 0.258, 21.804], [3.543, 3.75, 23.287], [3.214, 8.912, 19.256], [8.892, 2.106, 19.147], [6.023, 5.506, 21.517], [6.354, 3.758, 23.332], [1.101, 7.252, 23.332], [7.052, 1.819, 15.655], [8.793, 3.756, 23.272], [9.709, 8.073, 13.669], [3.495, 5.501, 21.331], [3.534, 2.024, 19.128], [0.777, 2.006, 21.522], [6.355, 7.257, 23.331], [1.293, 3.431, 15.642], [5.248, 1.63, 17.831], [2.308, 3.662, 18.953], [2.638, 2.41, 15.819], [6.137, 3.21, 16.8], [7.98, 7.158, 14.321], [5.473, 7.153, 12.247], [2.21, 9.128, 17.11], [5.799, 0.106, 12.782], [7.7, 3.6, 18.504], [5.946, 10.472, 18.41], [3.784, 1.116, 11.55], [2.221, 6.26, 16.338], [3.26, 8.876, 14.395], [6.236, 9.122, 14.096], [4.909, 3.167, 12.908], [9.927, 3.813, 19.738], [5.324, 10.033, 15.595], [2.144, 10.185, 13.416], [3.857, 9.059, 16.1], [5.772, 5.09, 13.134], [10.207, 2.906, 15.959], [10.217, 7.154, 15.497]]}, "run_times": ["melt and quench of 2 cells with the learned potential PET-MAD, 64 runs (166 atoms): 2,505 to 5,119 s each on 4 vCPUs (AMD EPYC, Intel Xeon).", "r²SCAN relaxation, 127 runs (166 atoms): 404 to 3,787 s each on 16 vCPUs (AMD EPYC, Intel Xeon).", "HSE06 single point, 4 runs (166 atoms): 652 to 1,815 s each on 16 vCPUs (AMD EPYC, Intel Xeon)."]}